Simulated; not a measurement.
{"formula": "Y3Fe5O12", "space_group": "Ia-3d", "property": "Bader charges", "method": {"name": "r²SCAN+U (U = 2.5 eV on Fe), with Bader's analysis of the density", "program": "our DFT code", "known_error": "In our tests on over 100 crystals, our DFT code's and VASP's mean charges of an element differed by 0.01 e in the median, and by about 0.3 e at most, in perchlorates, where our DFT code's match a calculation with all the electrons."}, "notes": ["Sites are numbered by element in the order of the structure's list, and are given only where an element's atoms differ by 0.05 e or more.", "A Bader charge is not an oxidation state: in a salt it's usually smaller, and in an alloy it also counts how the atoms share the space.", "Our own script averages the atoms' charges, and gives any maximum of the density on a bond between two like atoms of a non-metal or metalloid to those atoms.", "The remaining notes are on the crystal's structure and ground state.", "In our tests on oxides, the gap in r²SCAN with a U missed measured ones by 0.5 eV on average, and was about as often too wide as too narrow.", "r²SCAN+U can choose the wrong magnetic order, or give one to a crystal that really has none."], "structure": {"cell": {"a": 12.393}, "sites": [["Y", "24c", 0.125, 0, 0.25], ["Fe", "16a", 0, 0, 0], ["Fe", "24d", 0.375, 0, 0.25], ["O", "96h", 0.0268, 0.0569, 0.6507]], "relaxed_in": "r²SCAN+U (U = 2.5 eV on Fe)", "starting_structure": "a measured one from the Crystallography Open Database"}, "values": {"mean_charges_e": {"Y": 2.27, "Fe": 1.84, "O": -1.34}, "charges_of_unlike_sites_e": {"Fe1": 1.94, "Fe2": 1.78}, "mean_basin_volumes_Å3": {"Y": 12.1, "Fe": 8.7, "O": 13.2}}, "ground_state": {"method": "r²SCAN+U", "program": "our DFT code", "energy_above_hull_meV_per_atom": 0, "magnetic_order": "ferrimagnetic"}, "run_times": {"this_property": ["Our DFT code, r²SCAN+U single point with Bader charges (80 atoms, 4×4×4 k-mesh, spin-polarised): 2.6 min on 16 vCPUs (AMD EPYC)."]}}